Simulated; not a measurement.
{"formula": "Na2BaTi2Si4O14", "space_group": "Ima2", "property": "Bader charges", "method": {"name": "r²SCAN, with Bader's analysis of the density", "program": "our DFT code", "known_error": "In our tests on over 100 crystals, our DFT code's and VASP's mean charges of an element differed by 0.01 e in the median, and by about 0.3 e at most, in perchlorates, where our DFT code's match a calculation with all the electrons."}, "notes": ["Sites are numbered by element in the order of the structure's list, and are given only where an element's atoms differ by 0.05 e or more.", "A Bader charge is not an oxidation state: in a salt it's usually smaller, and in an alloy it also counts how the atoms share the space.", "Our own script averages the atoms' charges, and gives any maximum of the density on a bond between two like atoms of a non-metal or metalloid to those atoms.", "The remaining notes are on the crystal's structure and ground state.", "In a wide-gap oxide of Ti, V, Nb, Ta, Mo or W, the gap in r²SCAN is typically 0 to 15% below the measured edge of absorption, by our tests."], "structure": {"cell": {"a": 10.413, "b": 13.918, "c": 8.1}, "sites": [["Na", "4a", 0, 0, 0], ["Na", "4b", 0.25, 0.1509, 0.0064], ["Ba", "4b", 0.25, 0.7489, 0.5015], ["Ti", "4b", 0.25, 0.5316, 0.7725], ["Ti", "4b", 0.25, 0.5333, 0.2747], ["Si", "8c", 0.0297, 0.1445, 0.2962], ["Si", "8c", 0.0298, 0.1452, 0.6925], ["O", "4b", 0.25, 0.5343, 0.9838], ["O", "4b", 0.25, 0.5474, 0.4856], ["O", "8c", 0.0367, 0.1409, 0.4943], ["O", "8c", 0.0892, 0.2492, 0.2422], ["O", "8c", 0.1173, 0.0659, 0.7809], ["O", "8c", 0.1192, 0.0647, 0.2121], ["O", "8c", 0.1188, 0.6387, 0.7383], ["O", "8c", 0.1191, 0.6405, 0.2478]], "relaxed_in": "r²SCAN", "starting_structure": "a calculated one from the Materials Project"}, "values": {"mean_charges_e": {"Na": 0.9, "Ba": 1.66, "Ti": 2.34, "Si": 3.34, "O": -1.54}, "charges_of_unlike_sites_e": {"O1": -1.1, "O2": -1.14, "O3": -1.71, "O4": -1.7, "O5": -1.55, "O6": -1.55, "O7": -1.56, "O8": -1.56}, "mean_basin_volumes_Å3": {"Na": 8.9, "Ba": 23.4, "Ti": 7.2, "Si": 2.7, "O": 16.1}}, "ground_state": {"method": "r²SCAN", "program": "our DFT code", "energy_above_hull_meV_per_atom": 15, "magnetic_order": "none"}, "run_times": {"this_property": ["Our DFT code, r²SCAN single point with Bader charges (46 atoms, 72 k-points): 35 s on 16 vCPUs (AMD EPYC)."]}}